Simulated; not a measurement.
{"formula": "LaRhO3", "space_group": "Pnma", "property": "point defect", "of": {"defect": "interstitial H"}, "method": {"name": "HSE06 supercell at one k-point, with the atoms held where r²SCAN left them after a search in PBEsol, and corrected for its size", "program": "VASP 6.6.1, with our DFT code for the band gap and the permittivities, and pydefect 0.10.1 for the correction", "known_error": "This sort of defect wasn't checked systematically, but donors' levels deeper than 0.1 eV were 0.3 eV from measured ones on average, and anion vacancies' 0.5 eV."}, "notes": ["Charges from +1 to −1 were calculated, in a supercell of 80 atoms whose images lie 11.0 Å apart. There, at one mean-value k-point, away from Γ, VASP relaxed 13 defect structures with PBEsol, and then, with r²SCAN, the best at each charge that the defect held. A relaxation stops, often at its first step in the second functional, once it is predicted to gain under 4 meV more in the first or 8 meV in the second, and that gain is counted. One that runs out of steps may have up to 50 meV left. The size correction (after Kumagai and Oba) uses a static permittivity of 21 to 22 by axis.", "Only its likeliest places were calculated, so a lower one may have been missed. Only the nearest neighbours are listed, so longer bonds may be left out."], "caution": "The crystal's structure or ground state is in some doubt; see the notes after the results.", "values": {"host_band_gap_eV": 2.13, "stable_charges": [1, 0], "transition_levels": [{"charges": "+1/0", "above_valence_band_eV": 1.71, "below_conduction_band_eV": 0.43}]}, "structure": {"cell": {"a": 5.751, "b": 7.904, "c": 5.516}, "sites": [["La", "4c", 0.0616, 0.25, 0.4843], ["Rh", "4a", 0, 0, 0], ["O", "4c", 0.4759, 0.25, 0.5966], ["O", "8d", 0.2004, 0.5493, 0.6951]], "relaxed_in": "r²SCAN", "starting_structure": "a measured one from the Crystallography Open Database"}, "ground_state": {"method": "r²SCAN", "program": "our DFT code", "energy_above_hull_meV_per_atom": 0, "magnetic_order": "none"}, "notes_on_the_results": {"notes": ["VASP then ran HSE06 on three of the defect's structures and on the perfect cell, with the atoms held. Those are the states that were stable in r²SCAN or might become so, and the hybrid hasn't tested any other charge. The valence-band top is the perfect cell's highest level, moved by r²SCAN's step from its k-point to the true top, and the gap of 2.1 eV is HSE06's by our DFT code.", "As the Fermi level rises through the gap, the defect's charge goes from +1 to 0. (+1/0) lies 1.71 eV above the valence-band top and 0.43 eV below the conduction-band bottom. No negative state was found to be stable in the gap (though the crossing (0/−1) lies only 0.06 eV inside the conduction band).", "Counting from the valence-band top, the study from r²SCAN's energies, in the same gap, has (+1/0) at 1.76 eV; (0/−1) at 2.03 eV.", "At a charge of +1, it has 1 O at 0.98 Å. At a charge of 0, with one unpaired electron and 71% of the atoms' spin on one Rh, it has 1 O at 0.98 Å.", "The remaining notes are on the crystal's structure and ground state.", "Learned potentials relaxed some other structures of this formula and put them higher, and DFT didn't calculate them, so one may still be lower.", "In our tests on compounds of Rh, Ir, Pd, Pt or Au with oxygen or a halogen, so narrow a gap in r²SCAN was typically 45 to 65% narrower than HSE06's, which may itself be too wide."]}, "run_times": {"this_property": ["Our DFT code, r²SCAN single point (20 atoms, 36 k-points): 9 s on 4 vCPUs (AMD EPYC).", "Our DFT code, HSE06 single point with band energies (20 atoms, 64 k-points, bands at 1 k-point): 3.4 min on 16 vCPUs (AMD EPYC).", "Our DFT code, r²SCAN single point with band energies (20 atoms, 90 k-points, bands at 4 k-points): 16 s on 4 vCPUs (AMD EPYC).", "Our DFT code, r²SCAN DFPT Γ-point phonons, permittivity and Born charges with their ground state (20 atoms, 96 k-points, further k-points of its own for the field's response): 2.0 min on 16 vCPUs (AMD EPYC).", "pydefect, finite-size charge corrections, 15 runs: 2 to 3 s each on 4 vCPUs (AMD EPYC), summing to 36 s.", "Its runs, timed or not, include those on the perfect crystal, and the semilocal search for the defect's structures."]}}